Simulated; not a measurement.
{"formula": "Pt3In2Sn2", "space_group": "C2/m", "property": "plasma frequency and Fermi velocity", "method": {"name": "r²SCAN", "program": "The DFT code and BoltzTraP2 26.3.1", "known_error": "In our tests on 28 metals, its plasma frequencies missed the measured ones by 13% in the median and were mostly too high, most of all in the magnets Fe and FeSn, at 1.7 and 2.6 times the measured."}, "notes": ["BoltzTraP2 interpolated the bands from 1080 irreducible k-points. The sums over the Fermi surface are at 300 K, without spin–orbit coupling. The plasma frequency is Drude's, unscreened. All electrons are taken to have one mean free path λ, which isn't calculated. Correlations that make electrons heavier are left out."], "values": {"plasma_frequency_eV": 5.26, "rms_fermi_velocity_1e5_m_per_s": 8.15, "resistivity_times_mean_free_path_1e-16_ohm_m2": 15.1, "lowest_plasma_frequency_eV": 4.07, "highest_plasma_frequency_eV": 6.22, "resistivity_times_mean_free_path_along_best_axis_1e-16_ohm_m2": 11.3, "resistivity_times_mean_free_path_along_worst_axis_1e-16_ohm_m2": 23.2}, "structure": {"cell": {"a": 12.729, "b": 4.233, "c": 5.545, "beta": 103.42}, "sites": [["Pt", "2a", 0, 0, 0], ["Pt", "4i", 0.2046, 0, 0.3301], ["In", "4i", 0.1796, 0, 0.8155], ["Sn", "4i", 0.4333, 0, 0.6821]], "relaxed_in": "r²SCAN", "starting_structure": "a calculated one from the Alexandria database"}, "ground_state": {"method": "r²SCAN", "program": "dft", "energy_above_hull_meV_per_atom": 91, "magnetic_order": "none"}, "notes_on_the_results": {"notes": ["The plasma frequency is 6.22 eV along b, 5.27 at 12° from c and 4.07 at 12° from the normal to the bc plane, with a root mean square of 5.26. On their own k-mesh, these sums have 0.33 states per eV and atom at the Fermi level.", "The resistivity times λ is 11.3 × 10⁻¹⁶ Ω m² along b, 15.0 at 13° from c and 23.2 at 13° from the normal to the bc plane, with a harmonic mean of 15.1."]}, "run_times": {"this_property": ["r²SCAN single point with band energies, 5 runs (7 atoms, 315 k-points): from 9 s (bands at 164 k-points) to 16 s (bands at 320 k-points) on 16 vCPUs (AMD EPYC), summing to 62 s.", "BoltzTraP2, band interpolation and Boltzmann transport, 3 runs (7 atoms, 5 bands): from 8 s (164 irreducible k-points) to 12 s (1,080 irreducible k-points) on 4 vCPUs (AMD EPYC), summing to 28 s.", "Together these used 18 vCPU-minutes."]}}